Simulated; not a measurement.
{"defect": "La in place of Si", "place": "2.0 Å into the amorphous SiO₂ from interface 2, Si(001) under SiO₂", "stack": "SiO₂ on Si(001) (model 3)", "series": ["an impurity on one Si site of amorphous SiO₂ (at atom Si120) in a stack of SiO₂ on Si(001) (model 3), by its element"], "model": "The clean cell has 208 atoms and is 10.9 × 10.9 Å in the plane. It repeats 18 Å of Si and 12 Å of amorphous SiO₂, with no vacuum. In the plane the Si has r²SCAN's lattice constant (a = 5.444 Å). The film is one small, fully bonded network of about 2.2 g/cm³, which stands in for the glass. The channel's atoms with one, two and three bonds to O number 2, 5 and 2 at interface 1, and 2, 5 and 0 at interface 2. The cell is one of 48 networks that were annealed by switching bonds under a model of springs, with six H atoms on chosen sorts of site. The learned potential PET-MAD relaxed the lowest, and r²SCAN chose among eight for a low energy, a clean gap, a small field in the channel and a usual density. The cell was aged until 47 anneals and pushes with PET-MAD proposed nothing that r²SCAN put 0.01 eV lower. r²SCAN then relaxed its atoms and its period. A real interface has many local structures, and this is only one. The disorder of so small a cell leaves a built-in field of about 0.5 V/nm in the film, in HSE06, which shifts its levels with depth.", "method": "Plane-wave PAW DFT in our DFT code, with waves that fade out about a cutoff of 510 eV and end at 561, the one k-point (¼, ¼, ¼) and 0.01 eV of Gaussian smearing. The meta-GGA r²SCAN and the screened hybrid HSE06 each relaxed all the atoms, at a fixed lattice. The learned potential PET-MAD, which knows no charge, relaxed 40 starts near this site and proposed 13 forms. Rough neutral single points, and then the relaxed states' orbitals, suggested which charges could be stable with the Fermi level between about -1.6 and 2.7 eV on HSE06's scale below. No charge past ±4 was tried, nor past ±2 in a cell that differs from the clean one only by an O atom or an added H. r²SCAN relaxed the likeliest forms, and some that were built by rule, with the charge 0 or −1. In each charge that it held, it also relaxed any new form among the lowest two that another learned potential found from those forms and 32 or more distortions. That search had two rounds, whose starts and forms are counted together, repeats included. The second had more and other distortions, and handed up to twice as many forms to r²SCAN. HSE06 relaxed the lowest of them and further starts, with the charge 0 or −1. Each charge's lowest state was then solved again, in every functional, with a free spin and a search for lower electronic states. A charge counts only if it stays at the defect. Its periodic images are removed by this study's own solution of Komsa and Pasquarello's model, with a Gaussian charge and a fitted dipole between layers of calculated permittivity, lined up at the far atoms. As a check, HSE06 relaxed each state again in a cell of twice the area, without that search. A layer's band edges are calculated apart, in the same functional on a k-mesh, and lined up by the potential at its inner atoms. They are the bulk material's, and lack a thin layer's confinement, though a monolayer's are those of the lone sheet. A crystal's have r²SCAN's shift from spin–orbit coupling, which nothing else has, and a glass's lie in the tails of its bands. No energy has vibrations or temperature.", "known_errors": "Against 10 measured levels of dangling bonds at Si and SiC under SiO₂, HSE06 was 0.58 eV off on average (28% of the gap). That failed our check, as it did no better between like cases than predicting no change. On Si its +1/0 levels were on average 0.31 eV too low (28%), and its 0/−1 levels 0.13 eV too high (12%). On SiC those of a C adatom over a second-layer C, which may not be the measured centre, were 2.01 eV too high (62%). Against 46 measured levels of main-group defects in bulk crystals, placed in the middle of such stacks' channels, HSE06 gave a value for 43, and was 0.13 eV off on average (7% of the gap). That missed our marks, but beat predicting no change between like cases. Against 24 measured levels of transition metals placed likewise, HSE06 was 0.18 eV off on average (13% of the gap). That passed our check. Against 9 measured levels in insulators, which are less surely assigned, HSE06 gave a value for 7, and was 0.54 eV off on average (8% of the insulator's calculated gap), mostly too low. That missed our marks, but beat predicting no change between like cases. Against 36 measured valence offsets at insulators, HSE06 was 0.73 eV off on average (36% of their size), mostly too low. That missed our marks, but beat predicting no change between like cases. HSE06's isotropic hyperfine couplings were a median of 22% from 9 measured ones. That missed our marks, but beat predicting no change between like cases. This stack's HSE06 barrier for holes from Si into amorphous SiO₂, as a mean over its interfaces, is 0.69 eV (15%) under the median of 4 laboratories' measurements. This stack's HSE06 barrier for electrons from the valence edge of Si into amorphous SiO₂, as a mean over its interfaces, is 0.55 eV (13%) under the median of 2 laboratories' measurements. A 4×4 k-mesh moved r²SCAN's formation energies of seven defects by up to 0.03 eV (about 1%) in a stack on Si that is 12 Å wide, and a Si vacancy's by 0.18 eV (about 5%) in one of 11 Å. The search for forms had one round unless the method says two, and it can miss a lower one, above all in a glass. After one round, a harder search put some charge over 0.1 eV lower in r²SCAN in 18 of 70 random defects, by 0.55 eV on average (19% of those formation energies) and up to 1.3. After two, a third round did so in 8 of 50 others, by 0.47 eV on average (23% of those formation energies) and up to 1.0. A state with fewer than two unpaired electrons had our DFT code's light search for lower electronic states, and its standard one lowered none of 180 such states. In 139 defects, VASP's r²SCAN levels on the same structures differed by 0.02 eV on average (0.8% of the first layer's HSE06 gap).", "notes": ["None of the other charges that were tried gave HSE06 a deep level in that range. This cell can't show a shallow level.", "The defect may have further levels in its own layer's wider gap, since a charge whose orbital lies in the bands of Si can't be kept on it here."], "conventions": "Edges, levels and orbitals count from each functional's own valence edge of Si, where that layer comes nearest to the defect. A formation energy has the Fermi level there, and exchanges atoms with double hcp La and Si. A solid element has its r²SCAN structure, a dense k-mesh, and no spin unless it's Cr, Mn, Fe, Co or Ni. A hybrid's energy for a metal is a doubtful zero, as the program often warned there of an unstable state, and its search lowered Co and Ni by 0.1 to 0.3 eV an atom. Atoms keep their numbers in the clean stack. The near atoms' places count from the defect's centre, with z across the layers. Each is at its periodic image nearest that, so a bond may cross the cell's edge. An IAO charge is an atom's charge in our DFT code's intrinsic atomic orbitals.", "the_site_in_the_clean_stack_in_HSE06": {"atoms": [{"atom": "Si120", "bonds_angstrom": ["O 1.610", "O 1.619", "O 1.620", "O 1.626"], "bond_angles_degrees": [105.9, 108.1, 110.3, 110.3, 111.0, 111.3], "iao_charge": 1.83}]}, "band_edges_eV": {"HSE06": {"Si": {"valence": 0.0, "conduction": 1.13}, "amorphous SiO₂": {"valence": -4.02, "conduction": 3.45}}, "HISS": {"Si": {"valence": 0.0, "conduction": 1.41}, "amorphous SiO₂": {"valence": -4.52, "conduction": 4.03}}, "TASK": {"Si": {"valence": 0.0, "conduction": 1.0}, "amorphous SiO₂": {"valence": -3.79, "conduction": 4.71}}, "r²SCAN": {"Si": {"valence": 0.0, "conduction": 0.76}, "amorphous SiO₂": {"valence": -3.42, "conduction": 2.94}}, "G₀W₀ from HSE06, in the bulk crystal, on HSE06's scale, with no like correction to the defect's levels": {"known_error": "G₀W₀'s edges aren't shown to be better than the hybrids'. It has no vertex terms or vibrations, its gap of Si is 1.41 eV, or 26% over the 1.12 measured at room temperature, and a start from r²SCAN made seven crystals' gaps 6 to 15% narrower.", "Si": {"valence": -0.55, "conduction": 0.86}}}, "lowest held charges as the Fermi level rises through the gap of Si": {"HSE06": ["−1"], "HISS": ["−1"], "TASK": ["−1"], "r²SCAN": ["−1"]}, "charge_states": [{"charge": "−1", "formation_energy_eV": {"HSE06": 0.66, "HISS": 0.97, "r²SCAN": 0.31}, "in_HSE06": {"net_spin_moment_mu_B": 0, "atoms": [{"atom": "La209", "bonds_angstrom": {"O155": 2.167, "O161": 2.208, "O202": 2.258, "O170": 2.32, "O143": 3.095}, "iao_charge": 1.24}], "new_bonds_angstrom": {"O143–La209": 3.1, "O155–La209": 2.17, "O161–La209": 2.21, "O170–La209": 2.32, "O202–La209": 2.26}, "largest_move_of_a_host_atom_angstrom": {"within 5 Å": 1.16, "beyond": 0.93}, "included_correction_for_periodic_images_eV": 0.06, "near_atoms_angstrom": {"La209": [0.0, 0.0, 0.0], "O155": [1.05, 1.01, 1.6], "O161": [-1.46, -0.95, 1.35], "O202": [-0.96, 1.89, -0.77], "O170": [1.47, -1.49, -0.99], "Si140": [0.83, -1.7, -2.4], "O143": [-0.79, -2.01, -2.21], "O163": [0.95, -0.25, -3.2], "Si133": [-1.83, 3.0, -0.08], "Si4": [-1.92, -1.58, 2.72], "Si5": [1.54, 1.73, 2.91], "O187": [-1.72, 3.08, 1.55], "Si130": [-1.68, -3.2, -1.54], "O167": [-0.85, -3.85, -0.3], "H113": [-3.42, -0.21, -2.0], "O151": [-3.04, -2.51, -1.01], "O185": [3.73, -1.14, 1.33]}}, "change of HSE06's formation energy in a cell of twice the area, eV": 0.11, "higher_forms_without_the_electronic_search": {"r²SCAN": [{"eV_higher": 0.76, "net_spin_moment_mu_B": 0, "new_bonds_angstrom": {"Si14–O155": 1.67, "O155–La209": 2.67, "O161–La209": 2.22, "O170–La209": 2.25, "O202–La209": 2.26}, "broken_bonds_angstrom": {"Si5–Si14": 3.16}}]}}], "to_add_to_HSE06's_formation_energies_eV": {"with Si from amorphous SiO₂ that is in equilibrium with the element O": -8.58}, "charges_tried_and_not_held": {"HSE06": {"0": "a hole lay in the stack's own filled states, wholly or in part"}, "r²SCAN": {"0": "a hole lay in the stack's own filled states, wholly or in part"}}, "agreement_of_the_functionals": {"formation_energies_of_one_sign": "1 of 1"}, "run_times": ["r²SCAN relaxation in our DFT code (208 atoms): 37 s on 16 vCPUs (AMD EPYC).", "search of the defect's forms with the learned potential PET-MAD, 2 runs (208 atoms): 232 to 588 s each on 16 vCPUs (AMD EPYC, Intel Xeon).", "r²SCAN single point with a search for lower states in our DFT code (208 atoms): 67 s on 16 vCPUs (AMD EPYC).", "r²SCAN rough single points on the proposed forms in our DFT code, 4 runs (208 atoms): 82 to 134 s each on 16 vCPUs (AMD EPYC 9755, Intel Xeon, Intel Xeon 6975P-C).", "r²SCAN relaxation in our DFT code, 9 runs (208 atoms): 12 to 20 s each on one H100.", "relaxations with a learned potential, and not DFT, 2 runs (208 atoms): 8 to 11 s each on one shared H100.", "r²SCAN single point with a search for lower states in our DFT code (208 atoms): 10 s on one H100.", "HSE06 relaxation in our DFT code, 2 runs (208 to 416 atoms): 17 to 32 s each on one H200.", "HSE06 single point with a search for lower states in our DFT code (208 atoms): 27 s on one H200.", "HSE06 relaxation in our DFT code, 3 runs (208 to 416 atoms): 14 to 35 s each on one H100.", "HSE06 single point with a search for lower states in our DFT code (208 atoms): 28 s on one H100.", "HISS single point with a search for lower states in our DFT code (208 atoms): 42 s on one H100.", "HISS single point with a search for lower states in our DFT code (208 atoms): 50 s on one H200.", "TASK single point with a search for lower states in our DFT code (208 atoms): 10 s on one H100.", "TASK single point with a search for lower states in our DFT code (208 atoms): 72 s on 16 vCPUs (AMD EPYC)."]}